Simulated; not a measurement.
{"formula": "Ba3Pd4Al2", "space_group": "C2/m", "property": "Bader charges", "method": {"name": "r²SCAN, with Bader's analysis of the density", "program": "our DFT code", "known_error": "In our tests on over 100 crystals, our DFT code's and VASP's mean charges of an element differed by 0.01 e in the median, and by about 0.3 e at most, in perchlorates, where our DFT code's match a calculation with all the electrons."}, "notes": ["Sites are numbered by element in the order of the structure's list, and are given only where an element's atoms differ by 0.05 e or more.", "A Bader charge is not an oxidation state: in a salt it's usually smaller, and in an alloy it also counts how the atoms share the space.", "Our own script averages the atoms' charges, and gives any maximum of the density on a bond between two like atoms of a non-metal or metalloid to those atoms.", "Electrons between the atoms, as in an electride, count as an atom's unless the density has a maximum there."], "structure": {"cell": {"a": 11.89, "b": 4.363, "c": 9.159, "beta": 101.32}, "sites": [["Ba", "2a", 0, 0, 0], ["Ba", "4i", 0.3819, 0, 0.6115], ["Pd", "4i", 0.0984, 0, 0.6597], ["Pd", "4i", 0.269, 0, 0.9133], ["Al", "4i", 0.317, 0, 0.2]], "relaxed_in": "r²SCAN", "starting_structure": "a calculated one from the Alexandria database"}, "values": {"mean_charges_e": {"Ba": 1.17, "Pd": -1.44, "Al": 1.12}, "charges_of_unlike_sites_e": {"Ba1": 1.24, "Ba2": 1.14}, "mean_basin_volumes_Å3": {"Ba": 28.8, "Pd": 28.9, "Al": 15.4}}, "ground_state": {"method": "r²SCAN", "program": "our DFT code", "energy_above_hull_meV_per_atom": 26, "magnetic_order": "none"}, "run_times": {"this_property": ["Our DFT code, r²SCAN single point with Bader charges (9 atoms, 432 k-points): 15 s on 16 vCPUs (AMD EPYC)."]}}